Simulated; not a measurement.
{"formula": "SrSb2S4", "space_group": "Cmcm", "property": "orbital make-up of the electronic states", "method": {"name": "r²SCAN+rVV10, with Löwdin's projections of the states", "program": "our DFT code", "known_error": "In our tests on 61 crystals, our DFT code and VASP agreed within 0.05 eV on a centre and 1 point on a share nine times in ten, but another choice of orbitals often changes a share by 10 to 60% of itself, and typically moves a centre by 0.1 eV, or by 0.3 for an early metal's d and 0.7 for a metal's p."}, "notes": ["Our DFT code projects the states on free atoms' orbitals, made orthogonal by Löwdin's method, and our own script averages over energy, so counts and shares are approximate.", "A shell's centre is the mean energy of the middle 80% of its filled states, over all its element's atoms, and its marks are the means around their 10% and 90% points. Its count includes its share of the bonds, so a formally empty shell has one too.", "Energies are from the valence-band top, and states are counted down to −17 eV. A shell may have gaps between its marks, so its centre is a mean and needn't be a level. Weight in a distant band can pull a mark far out, and the centre too.", "The shares of the highest filled and the lowest empty state are means over any states that are degenerate with them. Those within 0.3 eV can differ, since a flatter band nearby can outweigh that state.", "The rest of the states lies in shells that aren't named, such as most elements' outer s, or in no orbital, as between the atoms. Most metals' empty p shells aren't projected on, so their neighbours' counts and shares take in part of that weight.", "The empty d shell of Sr is projected on for the shares, and not for the counts.", "The d shell of Sr is wide enough to take in part of the neighbours' states, so its weight in the filled states can be too high.", "These states are calculated without spin–orbit coupling, which would split Sb 5p.", "The remaining notes are on the crystal's structure and ground state.", "With spin–orbit coupling a gap in r²SCAN+rVV10 is usually too narrow, so it needn't be nearer the real one than the gap without."], "caution": "The crystal's structure or ground state is in some doubt; see the notes after the results.", "structure": {"cell": {"a": 3.956, "b": 12.967, "c": 13.392}, "sites": [["Sr", "4c", 0, 0.1116, 0.25], ["Sb", "8f", 0, 0.3664, 0.0702], ["S", "4a", 0, 0, 0], ["S", "4c", 0, 0.4464, 0.25], ["S", "8f", 0, 0.2697, 0.6166]], "relaxed_in": "r²SCAN+rVV10", "starting_structure": "a calculated one from the Alexandria database"}, "values": {"filled_shells": {"Sb 5s": {"electrons_per_atom": 1.9, "centre_eV": -8.46, "lower_mark_eV": -13.6, "upper_mark_eV": -0.9}, "Sb 5p": {"electrons_per_atom": 2.3, "centre_eV": null, "lower_mark_eV": null, "upper_mark_eV": -2.7}, "S 3p": {"electrons_per_atom": 4.8, "centre_eV": -3.03, "lower_mark_eV": -5.9, "upper_mark_eV": -1.2}}, "shares_within_0.3_eV_of_the_valence_band_top_percent": {"S 3p": 66, "Sb 5s": 23, "Sb 5p": 4, "Sr 4d": 3, "the rest": 4}, "shares_within_0.3_eV_of_the_conduction_band_bottom_percent": {"Sb 5p": 61, "S 3p": 16, "Sb 5s": 3, "Sr 4d": 3, "the rest": 18}, "shares_of_the_highest_filled_state_percent": {"S 3p": 68, "Sb 5s": 24, "Sb 5p": 3, "the rest": 5}, "shares_of_the_lowest_empty_state_percent": {"Sb 5p": 68, "S 3p": 10, "Sb 5s": 3, "the rest": 19}}, "ground_state": {"method": "r²SCAN+rVV10", "program": "our DFT code", "energy_above_hull_meV_per_atom": 74, "magnetic_order": "none"}, "notes_on_the_results": {"notes": ["Part of Sb 5p lies far down, among the s bands, which pull its lower mark down to −13.1 eV, and can pull its centre too, which comes out at −5.39 eV, so neither is given as a value.", "The remaining notes are on the crystal's structure and ground state.", "The crystal lies 74 meV per atom above another structure of this formula, one built by analogy with a form of BaSb₂S₄, in space group P2_1/c.", "In r²SCAN+rVV10, a gap as narrow as this crystal's is often half the real one, or less."]}, "run_times": {"this_property": ["Our DFT code, r²SCAN+rVV10 single point with density of states, 2 runs (14 atoms, 192 k-points, 1,125-point k-mesh for the density of states): 37 to 41 s each on 16 vCPUs (AMD EPYC).", "Of these, the runs added for the analysis of the shells (methods run: r²SCAN+rVV10) used 9.9 vCPU-minutes.", "Of these, the runs added for the analysis of the band edges (methods run: r²SCAN+rVV10) used 11 vCPU-minutes.", "A calculation may also rest on runs that weren't added for it."]}}